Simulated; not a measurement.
{"formula": "MnFe6P4", "space_group": "P-6m2", "property": "magnetic moments under pressure", "method": {"name": "r²SCAN, from cells of slightly less and more volume with the shape and atoms relaxed, at 0 K", "program": "dft", "known_error": "In our tests of r²SCAN on three strongly magnetic metals, the net moment's fall with pressure was within 12% of the measured one in two of them, but three times too small in YFe₂, and in 29 crystals whose d ln m/d ln V was 1 or more, another meta-GGA found no magnetic order in half, and typically differed by a factor of two in the rest."}, "notes": ["The remaining notes are on the crystal's structure and ground state.", "r²SCAN puts the magnetic metals Cr, Fe and Co too low in energy beside many of their compounds, so one that has been made can seem unstable, most of all where that element is among its competing phases.", "r²SCAN can give a metal moments that are too large, or that the real one lacks, and can choose the wrong order."], "values": {"log_moment_slope_with_log_volume": 1.85, "hydrostatic_bulk_modulus_GPa": 136}, "structure": {"cell": {"a": 6.811, "c": 3.134}, "sites": [["Mn", "1a", 0, 0, 0], ["Fe", "3j", 0.5363, 0.4637, 0], ["Fe", "3k", 0.1946, 0.8054, 0.5], ["P", "1c", "1/3", "2/3", 0], ["P", "3k", 0.8234, 0.1766, 0.5]], "relaxed_in": "r²SCAN", "starting_structure": "a calculated one from the Alexandria database"}, "ground_state": {"method": "r²SCAN", "program": "dft", "energy_above_hull_meV_per_atom": 58, "magnetic_order": "ferromagnetic"}, "notes_on_the_results": {"notes": ["With 2% less and more volume (steps of 0.02 in ln V), and the shape and atoms relaxed, in the same magnetic order, the pressure changes by +2.63 and −2.82 GPa, which is a bulk modulus of 136 GPa. Each 1% of volume changes a by 0.22% and c by 0.55%.", "The integral of the spin density's size, which is 1.37 μB per atom, changes by −4.24% when squeezed and by +3.15% when stretched, so d ln m/d ln V is 1.85. The net moment changes by −0.614 and +0.430 μB per formula unit."]}, "run_times": {"this_property": ["r²SCAN relaxation in a fixed cell, 7 runs (11 atoms, 1,024 k-points, spin-polarised): from 42 s to 84 s (both of those: 3 steps) on 16 vCPUs (Intel Xeon), summing to 6.4 min."]}}